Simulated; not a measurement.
{"formula": "LiZnPO4", "space_group": "Cc", "property": "relaxed structure and ground state", "method": {"name": "revPBE", "program": "dft", "in_general": "The crystal is relaxed with density functional theory in a plane-wave PAW code, using revPBE, a GGA functional, with spin. DFT starts from a learned potential's guess (PET-MAD or PET-OMat) where that lies near the starting structure, and from the starting structure too where the guess goes far. A few collinear magnetic orders are tried wherever a moment survives, and the relaxation keeps the starting symmetry unless such an order lowers it. All this is at 0 K, for perfectly ordered crystals, without zero-point energy, spin–orbit coupling, a Hubbard U or long-range dispersion forces."}, "values": {"volume_Å3_per_atom": 12.97, "density_g_per_cm3": 3.06, "formation_energy_eV_per_atom": -2.019, "band_gap_eV": 4.24, "least_direct_gap_eV": 4.27, "magnetic_order": "none"}, "structure": {"cell": {"a": 17.682, "b": 10.001, "c": 17.592, "beta": 110.94}, "sites": [["Li", "4a", 0, 0.0259, 0], ["Li", "4a", 0.0272, 0.4458, 0.4982], ["Li", "4a", 0.0326, 0.3149, 0.7479], ["Li", "4a", 0.0633, 0.2163, 0.2498], ["Li", "4a", 0.2462, 0.2783, 0.9978], ["Li", "4a", 0.2803, 0.1989, 0.4987], ["Li", "4a", 0.283, 0.0652, 0.7486], ["Li", "4a", 0.3128, 0.4651, 0.2495], ["Zn", "4a", 0.1228, 0.2185, 0.6228], ["Zn", "4a", 0.1536, 0.3104, 0.1233], ["Zn", "4a", 0.1589, 0.4444, 0.3734], ["Zn", "4a", 0.1828, 0.0278, 0.8723], ["Zn", "4a", 0.3733, 0.0305, 0.1226], ["Zn", "4a", 0.4027, 0.4372, 0.6236], ["Zn", "4a", 0.4065, 0.3027, 0.8732], ["Zn", "4a", 0.4359, 0.2203, 0.3738], ["P", "4a", 0.1909, 0.0262, 0.0609], ["P", "4a", 0.2164, 0.4451, 0.5618], ["P", "4a", 0.2178, 0.3041, 0.8105], ["P", "4a", 0.2461, 0.2214, 0.3119], ["P", "4a", 0.4388, 0.2773, 0.0607], ["P", "4a", 0.4681, 0.1959, 0.5624], ["P", "4a", 0.4698, 0.0545, 0.8105], ["P", "4a", 0.4941, 0.4728, 0.312], ["O", "4a", 0.0061, 0.1814, 0.8246], ["O", "4a", 0.0166, 0.2561, 0.6359], ["O", "4a", 0.0436, 0.3954, 0.077], ["O", "4a", 0.0483, 0.3612, 0.3257], ["O", "4a", 0.0716, 0.0329, 0.3022], ["O", "4a", 0.1151, 0.0383, 0.5716], ["O", "4a", 0.1399, 0.3574, 0.5497], ["O", "4a", 0.1454, 0.4023, 0.7955], ["O", "4a", 0.1696, 0.2556, 0.2357], ["O", "4a", 0.1763, 0.1801, 0.0481], ["O", "4a", 0.1989, 0.4681, 0.9832], ["O", "4a", 0.208, 0.0336, 0.4865], ["O", "4a", 0.2016, 0.21, 0.7355], ["O", "4a", 0.2277, 0.2128, 0.8859], ["O", "4a", 0.2337, 0.4575, 0.1356], ["O", "4a", 0.2318, 0.2846, 0.3872], ["O", "4a", 0.2558, 0.067, 0.3246], ["O", "4a", 0.2678, -0.0038, 0.1379], ["O", "4a", 0.2921, 0.3544, 0.5765], ["O", "4a", 0.2969, 0.387, 0.8263], ["O", "4a", 0.3238, 0.2787, 0.3013], ["O", "4a", 0.3635, 0.213, 0.0725], ["O", "4a", 0.3913, 0.108, 0.5487], ["O", "4a", 0.3965, 0.1508, 0.7959], ["O", "4a", 0.418, 0.4951, 0.7351], ["O", "4a", 0.4261, 0.4318, 0.0494], ["O", "4a", 0.4525, 0.2204, 0.9836], ["O", "4a", 0.4529, 0.0395, 0.2354], ["O", "4a", 0.4533, 0.2863, 0.4858], ["O", "4a", 0.4823, 0.0357, 0.387], ["O", "4a", 0.4776, 0.4648, 0.8862], ["O", "4a", 0.4839, 0.291, 0.6371]], "relaxed_in": "revPBE", "starting_structure": "a measured one from the Crystallography Open Database", "before_relaxation": {"space_group": "Cc", "cell": {"a": 17.266, "b": 9.738, "c": 17.092, "beta": 111.03}, "sites": [["Li", "4a", 0, 0.031, 0], ["Li", "4a", 0.0293, 0.44, 0.4989], ["Li", "4a", 0.0356, 0.319, 0.7464], ["Li", "4a", 0.0679, 0.215, 0.2484], ["Li", "4a", 0.2471, 0.285, 0.9992], ["Li", "4a", 0.2838, 0.191, 0.4938], ["Li", "4a", 0.2854, 0.071, 0.7476], ["Li", "4a", 0.3157, 0.46, 0.2483], ["Zn", "4a", 0.1221, 0.2136, 0.6281], ["Zn", "4a", 0.1544, 0.3172, 0.1271], ["Zn", "4a", 0.1615, 0.4375, 0.3762], ["Zn", "4a", 0.187, 0.0344, 0.8756], ["Zn", "4a", 0.3726, 0.036, 0.1266], ["Zn", "4a", 0.4036, 0.4303, 0.6276], ["Zn", "4a", 0.4088, 0.3107, 0.8759], ["Zn", "4a", 0.4402, 0.2149, 0.3765], ["P", "4a", 0.1895, 0.0307, 0.0626], ["P", "4a", 0.2177, 0.4367, 0.5641], ["P", "4a", 0.2205, 0.3113, 0.8123], ["P", "4a", 0.2504, 0.2164, 0.3139], ["P", "4a", 0.4376, 0.283, 0.0622], ["P", "4a", 0.4686, 0.188, 0.5646], ["P", "4a", 0.4713, 0.0624, 0.8121], ["P", "4a", 0.4988, 0.4687, 0.3136], ["O", "4a", 0.0114, 0.1869, 0.8271], ["O", "4a", 0.0153, 0.2495, 0.6387], ["O", "4a", 0.0448, 0.4043, 0.0798], ["O", "4a", 0.0503, 0.352, 0.3279], ["O", "4a", 0.0768, 0.0291, 0.3028], ["O", "4a", 0.1136, 0.0322, 0.5742], ["O", "4a", 0.1401, 0.3489, 0.5498], ["O", "4a", 0.1464, 0.4101, 0.7956], ["O", "4a", 0.1727, 0.2503, 0.2373], ["O", "4a", 0.1744, 0.1859, 0.0493], ["O", "4a", 0.2001, 0.472, 0.9823], ["O", "4a", 0.2051, 0.033, 0.4848], ["O", "4a", 0.2047, 0.2149, 0.737], ["O", "4a", 0.2314, 0.217, 0.8909], ["O", "4a", 0.2351, 0.465, 0.1395], ["O", "4a", 0.2383, 0.283, 0.3922], ["O", "4a", 0.2611, 0.0607, 0.3275], ["O", "4a", 0.2669, 0.0009, 0.141], ["O", "4a", 0.2934, 0.3449, 0.5796], ["O", "4a", 0.2993, 0.397, 0.8293], ["O", "4a", 0.328, 0.2743, 0.3016], ["O", "4a", 0.361, 0.2195, 0.0747], ["O", "4a", 0.391, 0.1002, 0.5491], ["O", "4a", 0.3967, 0.1595, 0.7953], ["O", "4a", 0.4207, 0.4997, 0.7369], ["O", "4a", 0.4252, 0.4388, 0.0495], ["O", "4a", 0.453, 0.226, 0.9884], ["O", "4a", 0.4561, 0.0346, 0.237], ["O", "4a", 0.4561, 0.277, 0.4912], ["O", "4a", 0.4825, 0.024, 0.3884], ["O", "4a", 0.4821, 0.473, 0.888], ["O", "4a", 0.4835, 0.2826, 0.6402]]}}, "measured": ["The calculation began from the structure of COD 1529902 (Comptes Rendus Hebdomadaires des Seances de l'Academie des Sciences, Serie C, Sciences Chimiques (1966-) 309 199 1989)."], "notes_on_the_results": {"notes": ["Relaxed LiZnPO₄: space group Cc, 112 atoms in the primitive cell, 12.97 Å³ per atom, 3.06 g/cm³", "Neighbours: Li1, Li3, Li4, Li5, Li6, Li7 and Li8 have 4 O at 1.97 to 2.12 Å [LiO₄, with angles of 99 to 129°]. Li2 has 4 O at 2.04 to 2.08 Å [LiO₄, with angles of 99 to 129°]. Zn1, Zn2, Zn3, Zn4, Zn5, Zn6, Zn7 and Zn8 have 4 O at 1.97 to 2.02 Å [ZnO₄ tetrahedron, angles 100 to 128°]. P1, P2, P3, P4, P5, P6, P7 and P8 have 4 O at 1.56 to 1.57 Å. O1, O2, O3, O4, O5, O6, O7, O8, O9, O10, O11, O12, O13, O14, O15, O16, O17, O18, O19, O20, O21, O22, O23, O24, O25, O26, O27, O28, O29, O30, O31 and O32 have 1 P at 1.56 to 1.57 Å, 1 Zn at 1.97 to 2.02 Å and 1 Li at 1.97 to 2.12 Å. The shortest Li–Zn distance is 3.17 Å.", "Formation energy: −2.019 eV per atom, from bcc Li (space group Im-3m), hcp Zn (space group P6_3/mmc), black P (space group Cmce; measured enthalpies usually start from red P or else from white P, which lies higher) and O₂ molecules.", "Magnetism: no moments survive from a start with parallel spins.", "Band gap (revPBE): 4.24 eV, indirect, from a point near k = (0, 0.4, 0) to Γ. At their nearest, the two edges' k-points lie 0.25 Å⁻¹ apart. The least direct gap is 4.27 eV, at Γ. Here k is in the reciprocal axes of the conventional cell."]}, "run_times": {"this_calculation": ["The learned potential PET-MAD, first guess at the structure, which DFT may not use (112 atoms): 46 s on 4 vCPUs (AMD EPYC).", "revPBE single point, 2 runs (112 atoms): 59 s (30 k-points) and 2.1 min (15 k-points, spin-polarised) on 16 vCPUs.", "revPBE relaxation (112 atoms, 15 k-points, 7 steps): 2.5 min on 16 vCPUs (Intel Xeon).", "revPBE single point with band energies, 2 runs (112 atoms, 9 k-points): 72 s (bands at 13 k-points) and 97 s (bands at 35 k-points) on 16 vCPUs.", "Together these used 2.3 vCPU-hours."]}}